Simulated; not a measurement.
{"property": "core-level binding energies and their shifts (XPS)", "surface": "bare Cu(111)", "species": "Et2S (diethyl sulfide), adsorbed whole. Its S is bonded to 2 Cu of the surface.", "structure_from": "r²SCAN+rVV10 in our DFT code relaxed it, after a search with a learned potential. It's the lowest structure found in which the adsorbate stays whole, and its reactions, which may lead lower, weren't searched for. In that functional it lies at -1.27 eV from the clean slab and the free adsorbate.", "slab": "The slab was cut from the bulk crystal, with 4 atomic layers. The lowest 2 are held at the bulk's places. Here its cell has 64 Cu, 4 C, S and 10 H in all, on 0.88 nm², which makes 1.14 of the added species per nm².", "definition": "A binding energy is the energy that takes one electron out of that atom's core shell, with the other electrons relaxed and the nuclei held, as in the main line of an X-ray photoelectron spectrum (XPS). It counts from the Fermi level. For a shift from a gas, the clean face's work function is added. A shift is this line less the other, so that a positive one is a higher binding energy. Its initial-state part is the change in the depth of the shell's Kohn–Sham level without a hole, and its final-state part is the rest, which is negative where the hole is better screened. Satellites, multiplets and vibrations are left out.", "method": "Plane-wave PAW DFT in VASP 6.6.1, in r²SCAN, RPBE and PBEsol, all on that one structure, with a cutoff of 450 eV, real-space projectors, Gaussian smearing of 0.15 eV, a shifted 4×4 mesh, and the Coulomb kernel cut off across the vacuum. The PAW files are Cu, C, S_GW and H. Each energy is the difference of two self-consistent total energies, with and without the hole (ΔSCF). The hole is spherical and has no spin, and the rest of the core is frozen. The runs have no spin. The electron goes to the Fermi level. Our own classical correction, for a charge and its mirror image with the calculated dipole, takes out the repulsion of the hole's periodic images. Charges are Bader's, from critic2, and count the hole's own. They're only a rough guide to a shift, since a hole makes its atom's basin swell, and the border between two atoms of one element moves easily. So a species' gain of Bader electrons overstates what the hole draws from the slab, most of all where its atom is bonded to the surface. A bond here is a distance within about 0.4 Å of the sum of two covalent radii.", "scale": "The calculation gives only differences, so each functional is made to match one measured line of each element, which no shift depends on: S 2p3/2 at 170.2 eV in H2S gas (as given by Jolly, 1980); C 1s at 290.84 eV in CH4 gas (as given by Wang and Chong, 2025); Cu 2p3/2 at 932.7 eV from the Fermi level in copper (as given by the X-Ray Data Booklet).", "known_errors": "Our lab check was on faces of metals, clean and with atoms or small molecules. r²SCAN missed 19 measured shifts of the substrate's own top atoms by 0.07 eV on average, or 20% of their mean size (RPBE by 0.06 eV and PBEsol by 0.06 eV), and by 0.1 at most, and had the right sign in 15 of the 15 of 0.2 eV or more. It missed 34 binding energies by 0.20 eV on average, or 0.05% (RPBE by 0.26 eV and PBEsol by 0.27 eV), and by 0.7 at most. In a change of those from one species or surface to another it missed by 0.29 eV, or 23% of the changes' mean size. That met our own marks. It had no case like this one, with such a species on this sort of substrate, so these values' errors may be larger. On the molecules by which we chose the PAW files, r²SCAN's shifts differed on average from those of all-electron PySCF, whose whole core relaxes, by 0.29 eV for S (6%; 6 molecules; 0.05 eV in the final-state part alone), 0.05 eV for C (1%; 10 molecules; 0.03 eV in the final-state part alone) and 0.09 eV for Cu (16%; 3 molecules; 0.10 eV in the final-state part alone). In tests on Al, Cu or Ru, a line moved by 0.02 eV on average and 0.07 at most with the holes twice as far apart, at the same coverage (6 holes, in PBEsol); by 0.01 eV on average and 0.02 at most with a finer k-mesh (6 holes, in PBEsol); by 0.04 eV on average and 0.14 at most with a cutoff of 600 eV and exact projectors (6 holes, in r²SCAN). At the top of a tall species the holes' distance moved one by 0.11 eV. No thicker slab of a metal was tested. No shift of a surface species from a free molecule was checked against measurements, and such a one also has the error of the face's vacuum level. The lines are for this coverage, and include the field of the species in the other cells. In three PBEsol tests outside metals, a quarter of the coverage moved a line by 0.14 to 0.37 eV, or 14 to 27% of the species' change to the vacuum level. A line also depends on its structure: bonds 0.02 Å shorter moved one molecule's Hf 4f by 0.22 eV.", "substrate": {"about": "Its own lines are of a hole in a supercell of 64 atoms of the bulk crystal, at the slab's calculated lattice. The scales' crystals have lattices of their own, so even a pure metal's line can differ a little from the one that sets its scale.", "binding_energy_eV": {"Cu 2p3/2": {"r²SCAN": 932.8, "RPBE": 932.81, "PBEsol": 932.81}}, "clean_face's_work_function_eV": {"r²SCAN": 4.85, "RPBE": 4.61, "PBEsol": 4.92}, "work_function_with_the_species_in_r²SCAN_eV": 3.33}, "lines": [{"line": "S 2p3/2", "atom": "S1", "which_is": "S in Et2S, bonded to 2 C, and to 2 Cu of the surface", "atoms_like_it_with_itself": 1, "bond_lengths_ang": {"C": [1.83, 1.83], "surface Cu": [2.29, 2.29]}, "height_over_the_clean_face's_outermost_heavy_atom_ang": 2.0, "binding_energy_eV": {"r²SCAN": 163.69, "RPBE": 163.69, "PBEsol": 163.68}, "shifts": [{"from": "free Et2S's S bonded to 2 C", "eV": {"r²SCAN": 0.1, "RPBE": -0.13, "PBEsol": 0.07}, "initial-state_part_in_r²SCAN_eV": 2.98, "final-state_part_in_r²SCAN_eV": -2.88}], "in_r²SCAN": {"bader_charge_without_and_with_the_hole_e": [-0.11, -0.15], "species'_gain_of_bader_electrons_with_the_hole": 0.67, "correction_for_the_hole's_images_already_included_eV": -0.02}}, {"line": "C 1s", "atom": "C2", "which_is": "C in Et2S, bonded to 2 H, C and S", "atoms_like_it_with_itself": 2, "bond_lengths_ang": {"H": [1.09, 1.09], "C": [1.51], "S": [1.83]}, "height_over_the_clean_face's_outermost_heavy_atom_ang": 3.1, "binding_energy_eV": {"r²SCAN": 285.44, "RPBE": 285.4, "PBEsol": 285.38}, "shifts": [{"from": "free Et2S's C bonded to 2 H, C and S", "eV": {"r²SCAN": -0.79, "RPBE": -1.0, "PBEsol": -0.82}, "initial-state_part_in_r²SCAN_eV": 1.75, "final-state_part_in_r²SCAN_eV": -2.54}], "in_r²SCAN": {"bader_charge_without_and_with_the_hole_e": [-0.1, -1.06], "species'_gain_of_bader_electrons_with_the_hole": 0.62, "correction_for_the_hole's_images_already_included_eV": -0.05}}, {"line": "C 1s", "atom": "C3", "which_is": "C in Et2S, bonded to 3 H and C", "atoms_like_it_with_itself": 2, "bond_lengths_ang": {"H": [1.09, 1.09, 1.09], "C": [1.51]}, "height_over_the_clean_face's_outermost_heavy_atom_ang": 3.6, "doubt": "With a hole in every cell the work function is under 2 eV, so the species probably draws too many electrons. In one such test, putting the holes twice as far apart cut those by 30%, and the line by 0.11 eV.", "binding_energy_eV": {"r²SCAN": 285.46, "RPBE": 285.46, "PBEsol": 285.35}, "shifts": [{"from": "free Et2S's C bonded to 3 H and C", "eV": {"r²SCAN": -0.37, "RPBE": -0.56, "PBEsol": -0.43}, "initial-state_part_in_r²SCAN_eV": 1.48, "final-state_part_in_r²SCAN_eV": -1.85}], "in_r²SCAN": {"bader_charge_without_and_with_the_hole_e": [0.08, -1.1], "species'_gain_of_bader_electrons_with_the_hole": 0.47, "correction_for_the_hole's_images_already_included_eV": -0.13}}, {"line": "Cu 2p3/2", "atom": "Cu4", "which_is": "surface Cu bonded to 9 Cu, and to S of the species", "atoms_like_it_with_itself": 2, "bond_lengths_ang": {"Cu": "2.49 to 2.61", "species S": [2.29]}, "height_over_the_clean_face's_outermost_heavy_atom_ang": 0.1, "binding_energy_eV": {"r²SCAN": 932.82, "RPBE": 932.82, "PBEsol": 932.82}, "shifts": [{"from": "the substrate's own line", "eV": {"r²SCAN": 0.01, "RPBE": 0.01, "PBEsol": 0.01}, "initial-state_part_in_r²SCAN_eV": 0.03, "final-state_part_in_r²SCAN_eV": -0.02}], "in_r²SCAN": {"bader_charge_without_and_with_the_hole_e": [0.09, 0.58], "correction_for_the_hole's_images_already_included_eV": 0.0}}], "agreement_of_the_functionals": {"shifts_whose_sign_they_agree_on": 2, "shifts_whose_sign_they_disagree_on": 0, "other_shifts_within_0.1_eV_of_zero_in_one_or_more": 2, "their_mean_span": "0.16 eV, or 50% of the shifts' mean size"}, "clean_face's_top_atoms'_binding_energies_in_r²SCAN_eV": ["Cu bonded to 9 Cu, 0.0 Å deep: 932.48", "Cu bonded to 12 Cu, 2.0 Å deep: 932.77"], "structure": {"about": "In Å, with z along the outward normal. The atoms with lines are numbered, and the rest of the species and the slab's nearest atoms follow.", "cell_ang": [[10.07, 0.0, 0.0], [-5.035, 8.721, 0.0], [0.0, 0.0, 21.0]], "atoms": ["S1 0.00 0.00 0.00", "C2 1.20 0.76 1.16", "C3 0.74 2.10 1.67", "Cu4 -0.66 1.13 -1.88", "C -0.70 -2.14 1.65", "C -1.18 -0.79 1.16", "H -1.45 -2.57 2.32", "H 0.24 -2.07 2.18", "H -0.57 -2.82 0.80", "H -2.11 -0.87 0.58", "H -1.35 -0.07 1.97", "H 2.12 0.84 0.57", "H 1.37 0.03 1.95", "H -0.20 2.03 2.22", "H 1.50 2.52 2.34", "H 0.60 2.80 0.84", "Cu 0.64 -1.12 -1.89", "Cu -1.90 3.29 -1.96", "Cu -1.87 1.81 -3.97", "Cu 0.63 3.30 -1.98", "Cu -3.18 1.10 -1.98", "Cu 0.62 1.81 -3.99", "Cu -0.61 -0.36 -3.98", "Cu 1.93 1.12 -2.03", "Cu -1.94 -1.11 -2.03", "Cu -0.65 -3.28 -1.98", "Cu -6.91 -1.09 -1.98", "Cu 4.41 1.10 -1.97", "Cu -4.42 -1.08 -1.96", "Cu -0.62 4.00 -4.00"]}, "run_times": ["the ground state of a slab in VASP, in PBEsol and then RPBE and then r²SCAN (79 atoms): 1,767 s on 16 vCPUs (AMD EPYC).", "a core hole of a slab in VASP, in PBEsol and then RPBE and then r²SCAN, 4 runs (79 atoms): 1,532 to 2,928 s each on 16 vCPUs (AMD EPYC, Intel Xeon)."]}